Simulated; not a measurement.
{"formula": "SrMg2WN4", "space_group": "Pmn2_1", "property": "infrared spectrum", "method": {"name": "r²SCAN, from the harmonic vibrations at Γ and the Born charges", "program": "dft", "known_error": "In our tests of r²SCAN on 200 measured infrared and Raman lines of 41 crystals, half of the frequencies were within 1.6% and nine in ten within 7%, soft ones worst, but no intensity was compared with a measurement."}, "notes": ["By symmetry, the optical modes are 10A2, seen in Raman spectra alone; and 13A1 + 9B1 + 13B2, seen in both Raman and infrared spectra.", "Only a few kinds of bond are examined in naming a mode's motion, so it may also stretch others.", "The lines are at their harmonic, transverse frequencies. Stability away from Γ wasn't calculated. Intensities are areas, averaged over directions and for a mole of the formula as it's written. A relative one has the largest as 100, and is null where symmetry forbids the line. Brackets give the direction of the field that is absorbed. Only the main shares of the kinetic energy are given.", "The values leave out spin–orbit coupling.", "The remaining notes are on the crystal's structure and ground state.", "The gap in r²SCAN is typically 20 to 30% too narrow, by our tests."], "caution": "Some of these results are doubtful; see the notes after them.", "structure": {"cell": {"a": 7.481, "b": 5.738, "c": 5.477}, "sites": [["Sr", "2a", 0, 0.1852, 0], ["Mg", "4b", 0.2472, 0.3285, 0.4843], ["W", "2a", 0, 0.804, 0.477], ["N", "2a", 0, 0.1317, 0.5234], ["N", "2a", 0, 0.7573, 0.139], ["N", "4b", 0.2014, 0.6643, 0.6108]], "relaxed_in": "r²SCAN", "starting_structure": "a calculated one from the Alexandria database"}, "values": {"infrared_active_lines": 35, "strongest_line_cm-1": 757, "its_intensity_km_per_mol": 1975, "total_intensity_km_per_mol": 7724, "highest_polar_longitudinal_frequency_cm-1": 935, "lines": [{"frequency_cm-1": 97, "symmetry": "A2", "relative_intensity": null, "raman_active": true, "kinetic_energy": "Sr 54%, W 31%"}, {"frequency_cm-1": 106, "symmetry": "A1 (∥ c)", "relative_intensity": 0, "raman_active": true, "kinetic_energy": "Sr 88%"}, {"frequency_cm-1": 118, "symmetry": "B2 (∥ b)", "relative_intensity": 0, "raman_active": true, "kinetic_energy": "Sr 67%, W 28%"}, {"frequency_cm-1": 133, "symmetry": "A1 (∥ c)", "relative_intensity": 0, "raman_active": true, "kinetic_energy": "W 80%"}, {"frequency_cm-1": 136, "symmetry": "B2 (∥ b)", "relative_intensity": 1, "raman_active": true, "kinetic_energy": "Sr 48%, W 39%"}, {"frequency_cm-1": 152, "symmetry": "B2 (∥ b)", "relative_intensity": 4, "raman_active": true, "kinetic_energy": "Sr 53%, W 39%"}, {"frequency_cm-1": 160, "symmetry": "A1 (∥ c)", "relative_intensity": 5, "raman_active": true, "kinetic_energy": "Sr 70%, W 24%"}, {"frequency_cm-1": 170, "symmetry": "B1 (∥ a)", "relative_intensity": 3, "raman_active": true, "kinetic_energy": "Sr 60%, W 18%"}, {"frequency_cm-1": 180, "symmetry": "A2", "relative_intensity": null, "raman_active": true, "kinetic_energy": "Mg 43%, N 25%, W 24%"}, {"frequency_cm-1": 184, "symmetry": "A2", "relative_intensity": null, "raman_active": true, "kinetic_energy": "W 35%, Sr 22%, N 21%"}, {"frequency_cm-1": 249, "symmetry": "A2", "relative_intensity": null, "raman_active": true, "kinetic_energy": "Mg 82%, N 15%"}, {"frequency_cm-1": 255, "symmetry": "B1 (∥ a)", "relative_intensity": 0, "raman_active": true, "kinetic_energy": "Mg 77%"}, {"frequency_cm-1": 257, "symmetry": "A1 (∥ c)", "relative_intensity": 0, "raman_active": true, "kinetic_energy": "N 48%, Mg 42%"}, {"frequency_cm-1": 259, "symmetry": "B2 (∥ b)", "relative_intensity": 3, "raman_active": true, "kinetic_energy": "N 57%, Mg 37%"}, {"frequency_cm-1": 269, "symmetry": "B1 (∥ a)", "relative_intensity": 9, "raman_active": true, "kinetic_energy": "Mg 64%, W 18%, N 16%"}, {"frequency_cm-1": 286, "symmetry": "A1 (∥ c)", "relative_intensity": 5, "raman_active": true, "kinetic_energy": "Mg 66%, N 16%, W 16%"}, {"frequency_cm-1": 305, "symmetry": "A2", "relative_intensity": null, "raman_active": true, "kinetic_energy": "Mg 90%"}, {"frequency_cm-1": 312, "symmetry": "A1 (∥ c)", "relative_intensity": 3, "raman_active": true, "kinetic_energy": "Mg 93%"}, {"frequency_cm-1": 318, "symmetry": "B2 (∥ b)", "relative_intensity": 3, "raman_active": true, "kinetic_energy": "Mg 56%, N 31%"}, {"frequency_cm-1": 321, "symmetry": "B1 (∥ a)", "relative_intensity": 3, "raman_active": true, "kinetic_energy": "Mg 76%, N 21%"}, {"frequency_cm-1": 337, "symmetry": "B2 (∥ b)", "relative_intensity": 0, "raman_active": true, "kinetic_energy": "Mg 86%"}, {"frequency_cm-1": 359, "symmetry": "A1 (∥ c)", "relative_intensity": 7, "raman_active": true, "kinetic_energy": "N 55%, Mg 42%"}, {"frequency_cm-1": 361, "symmetry": "A2", "relative_intensity": null, "raman_active": true, "kinetic_energy": "N 80%"}, {"frequency_cm-1": 364, "symmetry": "B2 (∥ b)", "relative_intensity": 2, "raman_active": true, "kinetic_energy": "Mg 66%, N 31%"}, {"frequency_cm-1": 389, "symmetry": "B1 (∥ a)", "relative_intensity": 0, "raman_active": true, "kinetic_energy": "N 64%, Mg 33%"}, {"frequency_cm-1": 405, "symmetry": "A1 (∥ c)", "relative_intensity": 4, "raman_active": true, "kinetic_energy": "N 82%, Mg 15%"}, {"frequency_cm-1": 408, "symmetry": "A2", "relative_intensity": null, "raman_active": true, "kinetic_energy": "N 67%, Mg 32%"}, {"frequency_cm-1": 409, "symmetry": "B2 (∥ b)", "relative_intensity": 5, "raman_active": true, "kinetic_energy": "N 80%"}, {"frequency_cm-1": 422, "symmetry": "B1 (∥ a)", "relative_intensity": 6, "raman_active": true, "kinetic_energy": "N 96%"}, {"frequency_cm-1": 460, "symmetry": "A1 (∥ c)", "relative_intensity": 9, "raman_active": true, "kinetic_energy": "N 93%"}, {"frequency_cm-1": 474, "symmetry": "B1 (∥ a)", "relative_intensity": 11, "raman_active": true, "kinetic_energy": "N 83%, Mg 15%"}, {"frequency_cm-1": 479, "symmetry": "A2", "relative_intensity": null, "raman_active": true, "kinetic_energy": "N 90%"}, {"frequency_cm-1": 482, "symmetry": "B2 (∥ b)", "relative_intensity": 23, "raman_active": true, "kinetic_energy": "N 89%"}, {"frequency_cm-1": 511, "symmetry": "A1 (∥ c)", "relative_intensity": 14, "raman_active": true, "kinetic_energy": "N 82%, Mg 16%"}, {"frequency_cm-1": 513, "symmetry": "B1 (∥ a)", "relative_intensity": 7, "raman_active": true, "kinetic_energy": "N 89%"}, {"frequency_cm-1": 514, "symmetry": "B2 (∥ b)", "relative_intensity": 18, "raman_active": true, "kinetic_energy": "N 87%"}, {"frequency_cm-1": 525, "symmetry": "A2", "relative_intensity": null, "raman_active": true, "kinetic_energy": "N 85%, Mg 15%"}, {"frequency_cm-1": 701, "symmetry": "A1 (∥ c)", "relative_intensity": 0, "raman_active": true, "kinetic_energy": "N 92%", "motion": "stretches W–N"}, {"frequency_cm-1": 724, "symmetry": "A1 (∥ c)", "relative_intensity": 83, "raman_active": true, "kinetic_energy": "N 92%", "motion": "stretches W–N"}, {"frequency_cm-1": 735, "symmetry": "B2 (∥ b)", "relative_intensity": 50, "raman_active": true, "kinetic_energy": "N 93%", "motion": "stretches W–N"}, {"frequency_cm-1": 757, "symmetry": "B1 (∥ a)", "relative_intensity": 100, "raman_active": true, "kinetic_energy": "N 92%", "motion": "stretches W–N"}, {"frequency_cm-1": 770, "symmetry": "B2 (∥ b)", "relative_intensity": 7, "raman_active": true, "kinetic_energy": "N 93%", "motion": "stretches W–N"}, {"frequency_cm-1": 809, "symmetry": "A2", "relative_intensity": null, "raman_active": true, "kinetic_energy": "N 92%", "motion": "stretches W–N"}, {"frequency_cm-1": 919, "symmetry": "A1 (∥ c)", "relative_intensity": 0, "raman_active": true, "kinetic_energy": "N 100%", "motion": "stretches W–N"}, {"frequency_cm-1": 928, "symmetry": "B2 (∥ b)", "relative_intensity": 3, "raman_active": true, "kinetic_energy": "N 98%", "motion": "stretches W–N"}]}, "ground_state": {"method": "r²SCAN", "program": "dft", "energy_above_hull_meV_per_atom": 23, "magnetic_order": "none"}, "notes_on_the_results": {"notes": ["The second strongest line, at 724 cm⁻¹, is 83% as strong as the strongest, so a small error could make them change places.", "The Born charges, as means over directions and each element's atoms, are 2.46 for Sr, 2.13 for Mg, 3.05 for W and −2.44 for N. A line's dipole needn't follow from the mean Born charges, since their principal values run from −4.35 to −1.46 for N."]}, "run_times": {"this_property": ["r²SCAN DFPT Γ-point phonons, permittivity and Born charges with their ground state (16 atoms, 36 k-points, further k-points of its own for the field's response): 41 s on 16 vCPUs (AMD EPYC)."]}}